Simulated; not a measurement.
{"formula": "Na2AcNpCl8", "space_group": "P2/m", "property": "relaxed structure and formation energy", "method": {"name": "r²SCAN+rVV10", "program": "dft", "known_error": "On compounds of Pa to Cm in our tests, with or without rVV10, it missed over 50 measured formation enthalpies by 0.07 to 0.08 eV per atom and 147 volumes by 2.2% on average."}, "notes": ["A learned potential took the relaxation's first steps, and DFT finished it. No distortion of lower symmetry was looked for, except any that an order of spins or orbitals brings, so the crystal may be unstable against one.", "The values with spin–orbit coupling rest on a further run, with no atom moved and the spins started along c. All the others leave it out. With Pa to Cm we haven't tested the coupling's effect on the formation energy against measurement, and it can differ much between functionals and between programs.", "The hull is built from a list of measured and predicted phases of these elements, in the same method. Most of those were relaxed by a learned potential and then loosely by DFT, which in a few left the potential's cell as it was.", "In our tests the cohesive energies of Th to Cm missed by up to 1 eV per atom.", "A label such as Cl1 counts that element's sites, in the structure's order.", "The formation energy is relative to bcc Na, fcc Ac, α-Np and Cl₂ molecules.", "Our list of phases has no other structure of this formula, so none was compared.", "A partly filled 5f shell has several states in r²SCAN, and a calculation can end in one that is up to 0.1 eV per atom above the lowest, with another gap and another ranking of the magnetic orders.", "The moments on neptunium are the spins alone, without the orbital moment, which opposes the spin and is usually as large or larger. The real moments on neptunium, and their order, may be quite different, or they may vanish.", "Actinium and neptunium have no stable isotopes, so this crystal is radioactive.", "With spin–orbit coupling a gap in r²SCAN+rVV10 is usually too narrow, so it needn't be nearer the real one than the gap without.", "r²SCAN+rVV10 can choose the wrong magnetic order, or give one to a crystal that really has none."], "caution": "Some of these results are doubtful; see the notes after them.", "values": {"formation_energy_eV_per_atom": -2.487, "energy_above_hull_meV_per_atom": 60, "cohesive_energy_eV_per_atom": 4.28, "band_gap_eV": 1.8, "gap_is_direct": false, "least_direct_gap_eV": 1.92, "density_g_per_cm3": 4.16, "volume_Å3_per_atom": 26.42, "magnetic_order": "ferromagnetic", "kind_of_order_is_decided_in_this_method": false, "net_moment_μB_per_formula_unit": 4.0, "formation_energy_with_spin_orbit_eV_per_atom": -2.464, "band_gap_with_spin_orbit_eV": 1.67, "dimensions_of_bonding": 3, "is_polar": false, "nearest_neighbours_Å": {"Np–Cl": 2.87, "Na–Cl": 2.93, "Ac–Cl": 2.97}, "neighbours": {"Na": "8 Cl at 2.93 to 3.00 Å [NaCl₈ cube]", "Ac": "8 Cl (4 at 2.97 and 4 at 3.00 Å) [AcCl₈ cube]", "Np": "8 Cl (4 at 2.87, 2 at 2.90 and 2 at 2.92 Å) [NpCl₈ cube]", "Cl1": "2 Ac at 2.97 Å and 2 Na at 3.00 Å", "Cl2": "2 Np at 2.90 and 2.92 Å and 2 Na at 2.93 Å", "Cl3": "1 Np at 2.87 Å, 2 Na at 2.97 and 2.98 Å and 1 Ac at 3.00 Å"}, "lowest_mixture_of_other_formulas": [{"formula": "AcCl3", "space_group": "P6_3/m", "share_of_atoms": 0.333, "formation_energy_eV_per_atom": -2.962, "structure_is_from": "the Materials Project"}, {"formula": "NaCl", "space_group": "Fm-3m", "share_of_atoms": 0.333, "formation_energy_eV_per_atom": -2.147, "structure_is_from": "the Materials Project"}, {"formula": "NpCl3", "space_group": "P6_3/m", "share_of_atoms": 0.333, "formation_energy_eV_per_atom": -2.533, "structure_is_from": "the Materials Project"}], "energy_above_that_mixture_meV_per_atom": 60}, "structure": {"cell": {"a": 6.839, "b": 9.617, "c": 4.82, "beta": 89.79}, "sites": [["Na", "2i", 0, 0.2586, 0], ["Ac", "1g", 0.5, 0, 0.5], ["Np", "1h", 0.5, 0.5, 0.5], ["Cl", "2m", 0.2464, 0, 0.0003], ["Cl", "2n", 0.2619, 0.5, 0.0032], ["Cl", "4o", 0.2548, 0.2583, 0.4983]], "relaxed_in": "r²SCAN+rVV10", "before_relaxation": {"source": "a calculated one from the Alexandria database", "space_group": "P2/m", "cell": {"a": 6.566, "b": 8.799, "c": 6.635, "beta": 92.32}, "sites": [["Na", "2i", 0, 0.2543, 0], ["Ac", "1g", 0.5, 0, 0.5], ["Np", "1h", 0.5, 0.5, 0.5], ["Cl", "2m", 0.2079, 0, 0.1746], ["Cl", "2n", 0.2204, 0.5, 0.1912], ["Cl", "4o", 0.2933, 0.2611, 0.675]]}}, "notes_on_the_results": {"notes": ["The crystal's relaxation moved far from the starting structure.", "The crystal's structure is within 0.1 Å of space group Pmmm.", "Through its 8 Cl, Na shares edges with 4 Na, 4 Ac and 4 Np. Through its 8 Cl, Ac shares edges with 8 Na, 2 Ac and 2 Np. Through its 8 Cl, Np shares edges with 8 Na, 2 Ac and 2 Np.", "The magnetic order is undecided, since the lowest states are too close to rank with confidence.", "The band gap is indirect, from Γ to the zone-boundary point k = (0.5, 0.5, 0.5). Both edges of the gap belong to the majority spin. The least direct gap within one spin lies at the zone-boundary point k = (0, 0.5, 0). r²SCAN puts the filled 5f levels of neptunium too high and the empty ones too low, so the real gap may be much wider than r²SCAN's, as it was by 1.5 to 2 eV in our tests of three dioxides. Here k is in the reciprocal axes of the conventional cell.", "A run with spin–orbit coupling can settle in several states, so it was started both afresh and from the saved density of a run without the coupling. The start from the density gives the values with the coupling, since it ended 138 meV per Np atom below the fresh start, which had a gap of 1.41 eV. These starts can't rule out a still lower state. Each run that read the density was on the DFT code, and its time includes a repeat of the run that saved it."]}, "run_times": {"relaxation_and_ground_state": ["The learned potential PET-OMat, first guess at the structure, which DFT may not use (12 atoms): 12 s on 4 vCPUs (Intel Xeon).", "r²SCAN+rVV10 single point, 9 runs (spin-polarised): from 73 s (12 atoms, 24 k-points, light settings) to 2.8 min (24 atoms, 8 k-points, light settings) on 4 vCPUs (Intel Xeon), summing to 16 min.", "r²SCAN+rVV10 single point, 11 runs (spin-polarised, light settings): from 38 s (12 atoms, 72 k-points) to 2.9 min (48 atoms, 8 k-points) on 16 vCPUs (Intel Xeon), summing to 11 min.", "r²SCAN+rVV10 single point (48 atoms, 36 k-points, spin-polarised): 9.9 min on 32 vCPUs (Intel Xeon).", "r²SCAN+rVV10 relaxation, 11 runs (spin-polarised): from 63 s (12 atoms, 120 k-points, 2 steps) to 23 min (48 atoms, 8 k-points, 8 steps) on 16 vCPUs, summing to 1.7 h.", "r²SCAN+rVV10 relaxation, 3 runs (48 atoms, spin-polarised): from 19 min (36 k-points, 2 steps) to 42 min (8 k-points, 10 steps) on 32 vCPUs (Intel Xeon), summing to 92 min.", "r²SCAN+rVV10 single point with band energies, 3 runs (12 atoms, spin-polarised): from 69 s (16 k-points, bands at 16 k-points) to 3.8 min (192 k-points, bands at 98 k-points) on 16 vCPUs (Intel Xeon), summing to 7.5 min.", "r²SCAN+rVV10+SOC single point with band energies, 2 runs (12 atoms, 16 k-points): 3.0 min (bands at 16 k-points) and 11 min (with a search for the band edges over many further k-points) on 16 vCPUs (Intel Xeon).", "r²SCAN+rVV10+SOC single point with band energies, 2 runs (12 atoms, 16 k-points): 9.3 min (bands at 16 k-points) and 23 min (with a search for the band edges over many further k-points) on 4 vCPUs (Intel Xeon).", "Together these used 94 vCPU-hours."]}}